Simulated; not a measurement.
{"material": "amorphous Mg₀.₉La₀.₁O₀.₆₄N₀.₂₇ on Si", "family": "amorphous insulators on silicon, germanium and other cubic channels", "design": {"channel": "Si", "host": "Mg", "guest": "La", "share": 0.1, "nitrogen": 0.3}, "what": "one periodic stack of amorphous Mg₀.₉La₀.₁O₀.₆₄N₀.₂₇ and Si(001), with two interfaces", "formula": "La8Mg71N26O60Si88", "method": "A stack is periodic, with two abrupt interfaces on Si(001), and has no native oxide, interlayer, hydrogen or fixed charge. The insulator has just enough extra anions to take the electrons of the faces' cut bonds. The insulator was melted and quenched between the faces by the learned potential PET-MAD, with every mass set to 25 u, under restraints that keep the channel whole, its back bonds free of anions, the anions apart and the film unpolarised. Then r²SCAN relaxed it for up to about eight steps at one k-point, with the channel's inner planes held, and lined up the two sides by the potentials at their atoms. The insulator's edges are medians over 6 cells of the glass alone, which PET-MAD quenched and r²SCAN relaxed. They are from PBE0 with 1/ε∞ of exact exchange, in one snapshot of PET-MAD's zero-point and 300 K vibrations. The channel's edges are HSE06's at r²SCAN's lattice, with the valence edge raised as spin–orbit coupling raises r²SCAN's. The code is our DFT code, but for the channel's lattice and spin–orbit shift and the glass's ε∞, which are VASP's.", "check_against_measurements": {"summary": "This method failed its check, against internal photoemission from one group on 12 channels and photoemission from seven groups on silicon. Between channels, a change in the insulator's conduction edge over the channel's valence edge was 0.68 eV off (root mean square), where 0.5 was allowed and predicting no change gives 0.70. A change of insulator was 0.69 eV off for electrons, against 0.64, and 0.87 for holes, against 0.92. Without silica, both were about twice as far off as predicting no change. Against internal photoemission, the conduction edges of insulators other than silica lay 0.5 eV too low on silicon, on average, and 0.5 eV too high on germanium. Barriers for holes were 0.7 eV too high on average, and Al₂O₃'s and HfO₂'s on silicon 0.9 to 2.3 eV too high. Nine of the alloy channels weren't compared, SiGe among them. The channel's gap, which the barrier for electrons subtracts, is unchecked, as are the density, the permittivity and the bonds.", "properties": {}}, "caveats": ["The potential feels no long-range field, and it sets where the ions near the interface end up, and so the interface's dipole. Melting eight pairs again in r²SCAN moved their mean barriers by up to 0.7 eV, and the standard errors leave that out.", "A stack has a gap if r²SCAN gives it over 0.3 eV at its one k-point. The others are averaged in, and the mean is unsound if they are the majority.", "By our own rule, a cell is partly crystallised if its cations' strongest Bragg peak is over half a perfect crystal's. Glassy ones have 0.15 to 0.4 of it, and some lie between.", "The hybrid's gaps of these glasses can miss those of real films by about 2 eV either way. Silica's is 9.9 eV against a measured 8.9 (Afanas'ev and Stesmans, 2000)."], "against_photoemission": "This very pair wasn't compared. In the check's MgO on Si, the insulator's conduction edge over the channel's valence edge is 0.80 eV below one group's measured value, and the barrier for holes is 0.31 eV above what follows from that group's gap of the insulator. Nitrogen moves the valence edge, and this design may miss by another amount.", "this_stack": {"electron_barrier_ev": -0.098, "hole_barrier_ev": 2.178, "r2scan_gap_at_one_k_point_ev": 0.753}, "mean_of_all_stacks": {"electron_barrier_ev": 0.457, "hole_barrier_ev": 1.623, "percent_with_a_gap": 80.0}, "partly_crystallised": false, "strongest_bragg_peak_of_the_cations": 0.15, "mean_atom_of_the_channel_faces": {"bonds_to_insulator_anions": 2.0, "bonds_to_insulator_cations": 0.312, "bonds_along_the_face": 0.0, "share_with_under_four_bonds": 0.0}, "largest_force_left_ev_angstrom": 0.1, "quench_ps": 13.8, "structure_from_learned_potential": {"lattice_angstrom": [[10.88, 0.0, 0.0], [0.0, 10.88, 0.0], [0.0, 0.0, 34.073]], "sites_fractional": [["Si", 0.0311, 0.0171, 0.4033], ["Si", 0.219, 0.2383, 0.3952], ["Si", 0.9567, 0.4631, 0.4039], ["Si", 0.2957, 0.7741, 0.3996], ["Si", 0.4673, 0.0042, 0.3946], ["Si", 0.7716, 0.2388, 0.4054], ["Si", 0.5316, 0.5156, 0.3977], ["Si", 0.7135, 0.7484, 0.3991], ["Si", 0.108, 0.381, 0.3599], ["Si", 0.3612, 0.1349, 0.3534], ["Si", 0.133, 0.8698, 0.3609], ["Si", 0.3836, 0.6219, 0.3593], ["Si", 0.632, 0.359, 0.3622], ["Si", 0.8838, 0.1178, 0.3611], ["Si", 0.6171, 0.8889, 0.3574], ["Si", 0.8694, 0.6286, 0.3636], ["Si", 0.9969, 0.2483, 0.3192], ["Si", 0.2443, 0.9968, 0.3177], ["Si", 0.0002, 0.7473, 0.3217], ["Si", 0.2473, 0.5009, 0.3211], ["Si", 0.5022, 0.2525, 0.3186], ["Si", 0.7541, 0.0024, 0.3196], ["Si", 0.5007, 0.7517, 0.3185], ["Si", 0.7494, 0.4972, 0.3217], ["Si", 0.125, 0.125, 0.2794], ["Si", 0.375, 0.375, 0.2794], ["Si", 0.125, 0.625, 0.2794], ["Si", 0.375, 0.875, 0.2794], ["Si", 0.625, 0.125, 0.2794], ["Si", 0.875, 0.375, 0.2794], ["Si", 0.625, 0.625, 0.2794], ["Si", 0.875, 0.875, 0.2794], ["Si", 0.0, 0.0, 0.2395], ["Si", 0.25, 0.25, 0.2395], ["Si", 0.0, 0.5, 0.2395], ["Si", 0.25, 0.75, 0.2395], ["Si", 0.5, 0.0, 0.2395], ["Si", 0.75, 0.25, 0.2395], ["Si", 0.5, 0.5, 0.2395], ["Si", 0.75, 0.75, 0.2395], ["Si", 0.125, 0.375, 0.1996], ["Si", 0.375, 0.125, 0.1996], ["Si", 0.125, 0.875, 0.1996], ["Si", 0.375, 0.625, 0.1996], ["Si", 0.625, 0.375, 0.1996], ["Si", 0.875, 0.125, 0.1996], ["Si", 0.625, 0.875, 0.1996], ["Si", 0.875, 0.625, 0.1996], ["Si", 0.0, 0.25, 0.1597], ["Si", 0.25, 0.0, 0.1597], ["Si", 0.0, 0.75, 0.1597], ["Si", 0.25, 0.5, 0.1597], ["Si", 0.5, 0.25, 0.1597], ["Si", 0.75, 0.0, 0.1597], ["Si", 0.5, 0.75, 0.1597], ["Si", 0.75, 0.5, 0.1597], ["Si", 0.125, 0.125, 0.1197], ["Si", 0.375, 0.375, 0.1197], ["Si", 0.125, 0.625, 0.1197], ["Si", 0.375, 0.875, 0.1197], ["Si", 0.625, 0.125, 0.1197], ["Si", 0.875, 0.375, 0.1197], ["Si", 0.625, 0.625, 0.1197], ["Si", 0.875, 0.875, 0.1197], ["Si", 0.0002, 0.9999, 0.0804], ["Si", 0.2536, 0.25, 0.0771], ["Si", 0.9978, 0.5012, 0.0783], ["Si", 0.2501, 0.7534, 0.0793], ["Si", 0.5028, 0.996, 0.0794], ["Si", 0.7544, 0.2493, 0.0788], ["Si", 0.4991, 0.5017, 0.0781], ["Si", 0.7527, 0.7511, 0.0791], ["Si", 0.1281, 0.3839, 0.0373], ["Si", 0.3871, 0.1204, 0.0373], ["Si", 0.1265, 0.8827, 0.0397], ["Si", 0.3752, 0.6342, 0.0381], ["Si", 0.6328, 0.3786, 0.0393], ["Si", 0.887, 0.1267, 0.0387], ["Si", 0.6318, 0.8776, 0.0385], ["Si", 0.8727, 0.6268, 0.0372], ["Si", 0.0315, 0.2332, 0.9973], ["Si", 0.2341, 0.022, 0.9983], ["Si", 0.0229, 0.7369, 0.0006], ["Si", 0.2356, 0.5293, 0.9958], ["Si", 0.5356, 0.2318, 0.9985], ["Si", 0.7407, 0.0252, 0.9997], ["Si", 0.529, 0.731, 0.9984], ["Si", 0.7356, 0.5157, 0.9942], ["O", 0.6456, 0.1801, 0.534], ["Mg", 0.5907, 0.1233, 0.4797], ["O", 0.2624, 0.2894, 0.4376], ["O", 0.0285, 0.8337, 0.736], ["Mg", 0.7186, 0.0538, 0.7794], ["Mg", 0.2335, 0.327, 0.6218], ["N", 0.7711, 0.9442, 0.6033], ["O", 0.4537, 0.8611, 0.8273], ["O", 0.2265, 0.0964, 0.7176], ["N", 0.1582, 0.1508, 0.9826], ["Mg", 0.8164, 0.9865, 0.4602], ["N", 0.6521, 0.4295, 0.5888], ["O", 0.0012, 0.5219, 0.4469], ["Mg", 0.8761, 0.8487, 0.5591], ["Mg", 0.3175, 0.7453, 0.8464], ["O", 0.0198, 0.5337, 0.7015], ["O", 0.8628, 0.1313, 0.8067], ["O", 0.4902, 0.1071, 0.4299], ["O", 0.0398, 0.7026, 0.5042], ["Mg", 0.5629, 0.5956, 0.6107], ["O", 0.7635, 0.9452, 0.8654], ["La", 0.0157, 0.7489, 0.4426], ["O", 0.1229, 0.3229, 0.7776], ["N", 0.6586, 0.1499, 0.9818], ["Mg", 0.9785, 0.0452, 0.8465], ["La", 0.3561, 0.7979, 0.6295], ["O", 0.2359, 0.8035, 0.7982], ["N", 0.6218, 0.6334, 0.4146], ["O", 0.9357, 0.719, 0.8138], ["Mg", 0.1329, 0.16, 0.6723], ["Mg", 0.058, 0.3494, 0.9028], ["Mg", 0.0647, 0.8395, 0.7923], ["O", 0.8389, 0.9768, 0.5171], ["Mg", 0.1927, 0.1797, 0.8508], ["Mg", 0.3969, 0.5209, 0.7146], ["N", 0.6061, 0.6008, 0.9839], ["Mg", 0.0206, 0.2854, 0.5589], ["O", 0.473, 0.653, 0.754], ["O", 0.9736, 0.2535, 0.9512], ["Mg", 0.5669, 0.503, 0.7792], ["N", 0.3118, 0.558, 0.8323], ["Mg", 0.0119, 0.0293, 0.5156], ["O", 0.8921, 0.4531, 0.819], ["Mg", 0.9291, 0.0359, 0.6174], ["Mg", 0.3176, 0.6572, 0.4857], ["Mg", 0.0212, 0.4083, 0.6615], ["Mg", 0.5456, 0.8311, 0.4597], ["N", 0.4226, 0.9683, 0.5873], ["Mg", 0.636, 0.6722, 0.9284], ["N", 0.8819, 0.6787, 0.588], ["O", 0.4993, 0.019, 0.9015], ["Mg", 0.1339, 0.8449, 0.9253], ["Mg", 0.3093, 0.9707, 0.8102], ["O", 0.5153, 0.9621, 0.5001], ["Mg", 0.2875, 0.5547, 0.5701], ["N", 0.6974, 0.2389, 0.8969], ["O", 0.7375, 0.831, 0.4403], ["O", 0.8218, 0.723, 0.6834], ["Mg", 0.2275, 0.5739, 0.9028], ["O", 0.7966, 0.7089, 0.9035], ["O", 0.0042, 0.0437, 0.6682], ["O", 0.4929, 0.4501, 0.4405], ["O", 0.283, 0.832, 0.5117], ["Mg", 0.5062, 0.221, 0.7874], ["O", 0.2548, 0.9478, 0.9564], ["O", 0.0255, 0.9683, 0.899], ["O", 0.3647, 0.4044, 0.5928], ["Mg", 0.394, 0.8872, 0.9257], ["O", 0.4666, 0.2895, 0.9585], ["Mg", 0.5752, 0.9587, 0.8536], ["Mg", 0.0146, 0.5475, 0.5806], ["Mg", 0.4993, 0.3769, 0.6283], ["O", 0.7784, 0.967, 0.9567], ["N", 0.3349, 0.174, 0.8131], ["Mg", 0.4006, 0.0903, 0.6375], ["Mg", 0.6539, 0.0671, 0.9275], ["N", 0.0524, 0.9267, 0.5744], ["Mg", 0.8537, 0.8435, 0.7255], ["N", 0.2911, 0.4781, 0.9527], ["O", 0.1616, 0.8012, 0.6642], ["La", 0.2976, 0.0211, 0.4763], ["O", 0.5101, 0.7898, 0.9538], ["Mg", 0.1151, 0.9424, 0.6997], ["Mg", 0.3055, 0.652, 0.778], ["N", 0.8544, 0.3598, 0.4218], ["O", 0.0707, 0.392, 0.6067], ["O", 0.0203, 0.2212, 0.8621], ["Mg", 0.1367, 0.4343, 0.7321], ["Mg", 0.3427, 0.2515, 0.7077], ["Mg", 0.8066, 0.5813, 0.7888], ["O", 0.2325, 0.1473, 0.6243], ["Mg", 0.4803, 0.4778, 0.9535], ["Mg", 0.5764, 0.0023, 0.7149], ["O", 0.229, 0.7034, 0.4365], ["Mg", 0.1401, 0.7876, 0.5427], ["O", 0.1253, 0.6321, 0.9876], ["Mg", 0.5672, 0.7697, 0.7911], ["O", 0.7342, 0.1472, 0.4429], ["Mg", 0.0529, 0.7811, 0.6166], ["Mg", 0.0894, 0.1153, 0.9266], ["O", 0.238, 0.5843, 0.7304], ["Mg", 0.7564, 0.3195, 0.543], ["N", 0.1415, 0.1595, 0.5264], ["O", 0.4639, 0.241, 0.6628], ["La", 0.6392, 0.3355, 0.7077], ["Mg", 0.5955, 0.9309, 0.62], ["Mg", 0.4362, 0.2806, 0.4432], ["Mg", 0.7865, 0.28, 0.9501], ["Mg", 0.0808, 0.5239, 0.5014], ["Mg", 0.4472, 0.8183, 0.5382], ["La", 0.4791, 0.2338, 0.8783], ["N", 0.655, 0.6325, 0.8234], ["Mg", 0.8561, 0.4319, 0.4772], ["Mg", 0.0188, 0.5723, 0.8391], ["N", 0.7111, 0.5199, 0.7376], ["N", 0.0467, 0.5294, 0.8942], ["Mg", 0.1955, 0.0552, 0.576], ["Mg", 0.7536, 0.1383, 0.8522], ["Mg", 0.9272, 0.6055, 0.9321], ["O", 0.6172, 0.1535, 0.742], ["Mg", 0.4919, 0.5447, 0.8507], ["Mg", 0.7607, 0.07, 0.5597], ["Mg", 0.9645, 0.2914, 0.8098], ["O", 0.4969, 0.6942, 0.4937], ["Mg", 0.7961, 0.3419, 0.6173], ["N", 0.7985, 0.4691, 0.951], ["O", 0.8643, 0.2085, 0.583], ["O", 0.2722, 0.7636, 0.9001], ["Mg", 0.6007, 0.5727, 0.4697], ["N", 0.9978, 0.9673, 0.449], ["N", 0.4375, 0.3666, 0.7461], ["N", 0.9317, 0.4345, 0.5327], ["O", 0.5975, 0.7525, 0.6342], ["N", 0.6811, 0.8829, 0.7482], ["O", 0.4275, 0.6717, 0.5786], ["O", 0.6949, 0.4689, 0.5044], ["O", 0.8409, 0.3834, 0.6687], ["O", 0.6019, 0.1084, 0.8232], ["O", 0.5011, 0.5243, 0.6649], ["Mg", 0.2823, 0.2873, 0.9563], ["N", 0.3941, 0.8844, 0.419], ["La", 0.7468, 0.4515, 0.8765], ["O", 0.1816, 0.3331, 0.6818], ["O", 0.5322, 0.3785, 0.8259], ["Mg", 0.7829, 0.5533, 0.5545], ["La", 0.6132, 0.7019, 0.7037], ["Mg", 0.2392, 0.2987, 0.4991], ["O", 0.5538, 0.5261, 0.9029], ["Mg", 0.1075, 0.6877, 0.7075], ["O", 0.9863, 0.778, 0.955], ["Mg", 0.7808, 0.7682, 0.6285], ["Mg", 0.868, 0.8788, 0.9174], ["Mg", 0.3192, 0.3809, 0.8012], ["O", 0.2255, 0.2312, 0.9045], ["N", 0.2654, 0.4903, 0.5131], ["Mg", 0.7851, 0.7596, 0.848], ["Mg", 0.184, 0.1522, 0.7716], ["La", 0.4816, 0.401, 0.5317], ["O", 0.1209, 0.0222, 0.811], ["O", 0.1483, 0.1114, 0.4088], ["Mg", 0.4859, 0.0891, 0.5446], ["N", 0.4182, 0.2171, 0.5009], ["O", 0.16, 0.6655, 0.5874], ["Mg", 0.8474, 0.5447, 0.6982], ["O", 0.4857, 0.9575, 0.6685]]}, "structure_after_r2scan": {"lattice_angstrom": [[10.88, 0.0, 0.0], [0.0, 10.88, 0.0], [0.0, 0.0, 34.073]], "sites_fractional": [["Si", 0.0328, 0.0158, 0.4039], ["Si", 0.2176, 0.2372, 0.3953], ["Si", 0.9555, 0.4631, 0.4042], ["Si", 0.2929, 0.7733, 0.3998], ["Si", 0.4666, 0.0031, 0.3944], ["Si", 0.771, 0.2389, 0.4058], ["Si", 0.5303, 0.5168, 0.3985], ["Si", 0.7145, 0.7476, 0.3995], ["Si", 0.1067, 0.3805, 0.3604], ["Si", 0.3618, 0.1354, 0.3537], ["Si", 0.1325, 0.8698, 0.361], ["Si", 0.3822, 0.6216, 0.36], ["Si", 0.6303, 0.3592, 0.3631], ["Si", 0.8845, 0.1172, 0.3622], ["Si", 0.6178, 0.8886, 0.3581], ["Si", 0.8685, 0.6282, 0.3639], ["Si", 0.9966, 0.2474, 0.3193], ["Si", 0.2442, 0.9973, 0.3177], ["Si", 0.9997, 0.7469, 0.3214], ["Si", 0.2471, 0.5003, 0.3211], ["Si", 0.5024, 0.2529, 0.3186], ["Si", 0.7543, 0.0024, 0.3198], ["Si", 0.5002, 0.7512, 0.3189], ["Si", 0.7485, 0.4962, 0.3216], ["Si", 0.125, 0.125, 0.2794], ["Si", 0.375, 0.375, 0.2794], ["Si", 0.125, 0.625, 0.2794], ["Si", 0.375, 0.875, 0.2794], ["Si", 0.625, 0.125, 0.2794], ["Si", 0.875, 0.375, 0.2794], ["Si", 0.625, 0.625, 0.2794], ["Si", 0.875, 0.875, 0.2794], ["Si", 0.0, 0.0, 0.2395], ["Si", 0.25, 0.25, 0.2395], ["Si", 0.0, 0.5, 0.2395], ["Si", 0.25, 0.75, 0.2395], ["Si", 0.5, 0.0, 0.2395], ["Si", 0.75, 0.25, 0.2395], ["Si", 0.5, 0.5, 0.2395], ["Si", 0.75, 0.75, 0.2395], ["Si", 0.125, 0.375, 0.1996], ["Si", 0.375, 0.125, 0.1996], ["Si", 0.125, 0.875, 0.1996], ["Si", 0.375, 0.625, 0.1996], ["Si", 0.625, 0.375, 0.1996], ["Si", 0.875, 0.125, 0.1996], ["Si", 0.625, 0.875, 0.1996], ["Si", 0.875, 0.625, 0.1996], ["Si", 0.0, 0.25, 0.1597], ["Si", 0.25, 0.0, 0.1597], ["Si", 0.0, 0.75, 0.1597], ["Si", 0.25, 0.5, 0.1597], ["Si", 0.5, 0.25, 0.1597], ["Si", 0.75, 0.0, 0.1597], ["Si", 0.5, 0.75, 0.1597], ["Si", 0.75, 0.5, 0.1597], ["Si", 0.125, 0.125, 0.1197], ["Si", 0.375, 0.375, 0.1197], ["Si", 0.125, 0.625, 0.1197], ["Si", 0.375, 0.875, 0.1197], ["Si", 0.625, 0.125, 0.1197], ["Si", 0.875, 0.375, 0.1197], ["Si", 0.625, 0.625, 0.1197], ["Si", 0.875, 0.875, 0.1197], ["Si", 0.0001, 0.9994, 0.0808], ["Si", 0.2526, 0.2488, 0.0776], ["Si", 0.9979, 0.5007, 0.0789], ["Si", 0.2501, 0.7519, 0.0798], ["Si", 0.5028, 0.9954, 0.0798], ["Si", 0.7529, 0.2485, 0.0793], ["Si", 0.4994, 0.5012, 0.0787], ["Si", 0.7526, 0.7499, 0.0794], ["Si", 0.1254, 0.3808, 0.0381], ["Si", 0.3835, 0.1173, 0.038], ["Si", 0.124, 0.8787, 0.0405], ["Si", 0.3739, 0.6313, 0.0388], ["Si", 0.6292, 0.3751, 0.0397], ["Si", 0.8833, 0.1243, 0.0395], ["Si", 0.6294, 0.8743, 0.0392], ["Si", 0.8703, 0.6226, 0.0377], ["Si", 0.0272, 0.2299, 0.9988], ["Si", 0.2308, 0.0168, 0.9996], ["Si", 0.0206, 0.7323, 0.0017], ["Si", 0.2334, 0.5254, 0.9976], ["Si", 0.5309, 0.2271, 0.9998], ["Si", 0.7383, 0.0205, 0.0011], ["Si", 0.5266, 0.7275, 0.9993], ["Si", 0.7327, 0.5108, 0.9953], ["O", 0.6417, 0.1791, 0.5347], ["Mg", 0.5903, 0.1218, 0.4797], ["O", 0.2608, 0.2888, 0.4379], ["O", 0.0212, 0.8284, 0.7367], ["Mg", 0.7116, 0.0479, 0.7803], ["Mg", 0.2282, 0.3248, 0.6214], ["N", 0.7679, 0.9424, 0.6036], ["O", 0.4473, 0.8533, 0.8287], ["O", 0.2215, 0.0912, 0.7185], ["N", 0.1529, 0.1455, 0.9852], ["Mg", 0.8167, 0.9866, 0.4598], ["N", 0.6488, 0.4298, 0.59], ["O", 0.9998, 0.5217, 0.4475], ["Mg", 0.8761, 0.8474, 0.5588], ["Mg", 0.3114, 0.736, 0.8473], ["O", 0.0114, 0.5282, 0.7024], ["O", 0.8563, 0.1251, 0.8075], ["O", 0.4883, 0.1045, 0.4307], ["O", 0.0336, 0.7036, 0.5049], ["Mg", 0.5575, 0.5939, 0.6105], ["O", 0.7569, 0.9391, 0.8669], ["La", 0.0122, 0.7488, 0.442], ["O", 0.1176, 0.317, 0.7779], ["N", 0.6532, 0.1434, 0.9838], ["Mg", 0.9731, 0.0409, 0.8476], ["La", 0.347, 0.7997, 0.6276], ["O", 0.2292, 0.7961, 0.7993], ["N", 0.6198, 0.6355, 0.4156], ["O", 0.9293, 0.7136, 0.815], ["Mg", 0.1304, 0.1555, 0.6726], ["Mg", 0.0536, 0.3433, 0.9042], ["Mg", 0.0585, 0.8339, 0.7932], ["O", 0.8379, 0.9774, 0.5173], ["Mg", 0.1874, 0.1713, 0.8528], ["Mg", 0.3896, 0.5156, 0.7152], ["N", 0.6045, 0.5978, 0.9855], ["Mg", 0.0154, 0.2854, 0.5584], ["O", 0.4651, 0.6495, 0.7539], ["O", 0.9702, 0.2494, 0.9525], ["Mg", 0.5573, 0.497, 0.7799], ["N", 0.3119, 0.5494, 0.832], ["Mg", 0.0106, 0.0303, 0.5133], ["O", 0.8861, 0.4467, 0.8197], ["Mg", 0.9278, 0.0336, 0.6171], ["Mg", 0.3161, 0.6577, 0.4854], ["Mg", 0.0149, 0.4045, 0.6619], ["Mg", 0.5441, 0.8286, 0.4584], ["N", 0.4226, 0.97, 0.5876], ["Mg", 0.6326, 0.6655, 0.9294], ["N", 0.8816, 0.6769, 0.5893], ["O", 0.493, 0.0138, 0.9029], ["Mg", 0.1289, 0.8397, 0.9265], ["Mg", 0.3048, 0.9629, 0.8114], ["O", 0.5162, 0.9602, 0.5003], ["Mg", 0.2859, 0.5542, 0.5698], ["N", 0.6924, 0.2303, 0.8988], ["O", 0.74, 0.8293, 0.4409], ["O", 0.814, 0.7177, 0.6845], ["Mg", 0.221, 0.5695, 0.9059], ["O", 0.7918, 0.7036, 0.9045], ["O", 0.999, 0.042, 0.6689], ["O", 0.4921, 0.451, 0.4419], ["O", 0.2808, 0.8346, 0.5122], ["Mg", 0.5008, 0.2172, 0.7892], ["O", 0.2488, 0.9447, 0.9569], ["O", 0.021, 0.9639, 0.9001], ["O", 0.3604, 0.4044, 0.5936], ["Mg", 0.3883, 0.8815, 0.927], ["O", 0.4628, 0.2834, 0.9594], ["Mg", 0.5684, 0.9517, 0.8551], ["Mg", 0.0141, 0.5459, 0.5798], ["Mg", 0.496, 0.3748, 0.6283], ["O", 0.776, 0.9627, 0.958], ["N", 0.3287, 0.1692, 0.8145], ["Mg", 0.3988, 0.0884, 0.6374], ["Mg", 0.6481, 0.0601, 0.9294], ["N", 0.0508, 0.9253, 0.5755], ["Mg", 0.8456, 0.8357, 0.7269], ["N", 0.2877, 0.4725, 0.9545], ["O", 0.1551, 0.7961, 0.6649], ["La", 0.2975, 0.0212, 0.4741], ["O", 0.5068, 0.7852, 0.9545], ["Mg", 0.1068, 0.9374, 0.7002], ["Mg", 0.2987, 0.6452, 0.7786], ["N", 0.8534, 0.3601, 0.4225], ["O", 0.0654, 0.391, 0.6075], ["O", 0.0155, 0.2174, 0.8625], ["Mg", 0.1293, 0.4284, 0.7325], ["Mg", 0.3392, 0.2465, 0.7085], ["Mg", 0.7972, 0.5738, 0.79], ["O", 0.2303, 0.1448, 0.6248], ["Mg", 0.4767, 0.4728, 0.9556], ["Mg", 0.5687, 0.9982, 0.716], ["O", 0.2265, 0.7054, 0.4375], ["Mg", 0.1372, 0.7882, 0.5424], ["O", 0.1258, 0.6302, 0.9888], ["Mg", 0.5608, 0.7639, 0.7917], ["O", 0.7342, 0.1488, 0.4441], ["Mg", 0.0479, 0.7774, 0.6164], ["Mg", 0.0864, 0.1078, 0.9292], ["O", 0.2299, 0.5781, 0.7314], ["Mg", 0.7502, 0.3202, 0.5429], ["N", 0.1351, 0.1635, 0.5274], ["O", 0.4619, 0.2383, 0.6635], ["La", 0.6348, 0.3304, 0.7082], ["Mg", 0.5914, 0.9275, 0.6199], ["Mg", 0.4356, 0.2806, 0.4415], ["Mg", 0.7816, 0.2741, 0.9523], ["Mg", 0.0779, 0.5263, 0.5007], ["Mg", 0.4464, 0.8196, 0.5371], ["La", 0.4744, 0.2281, 0.8802], ["N", 0.6475, 0.6281, 0.8243], ["Mg", 0.8545, 0.4333, 0.4773], ["Mg", 0.0095, 0.5661, 0.8405], ["N", 0.7032, 0.5145, 0.7385], ["N", 0.0426, 0.5241, 0.8955], ["Mg", 0.1899, 0.0571, 0.5755], ["Mg", 0.7458, 0.13, 0.8532], ["Mg", 0.9211, 0.5993, 0.9329], ["O", 0.6108, 0.1491, 0.743], ["Mg", 0.4897, 0.5385, 0.8515], ["Mg", 0.7584, 0.069, 0.5596], ["Mg", 0.959, 0.2851, 0.8104], ["O", 0.4956, 0.6944, 0.4943], ["Mg", 0.7923, 0.34, 0.6172], ["N", 0.7919, 0.4638, 0.9513], ["O", 0.8606, 0.2078, 0.5833], ["O", 0.2666, 0.7572, 0.9012], ["Mg", 0.6007, 0.5735, 0.4703], ["N", 0.0005, 0.9688, 0.4504], ["N", 0.4288, 0.3623, 0.7481], ["N", 0.9297, 0.4358, 0.5332], ["O", 0.595, 0.7494, 0.6345], ["N", 0.6728, 0.8773, 0.7493], ["O", 0.4239, 0.6725, 0.5788], ["O", 0.6931, 0.4699, 0.5056], ["O", 0.8343, 0.3768, 0.6694], ["O", 0.5952, 0.0995, 0.8239], ["O", 0.4952, 0.5212, 0.6661], ["Mg", 0.2777, 0.2825, 0.9584], ["N", 0.3915, 0.8843, 0.4192], ["La", 0.7395, 0.4408, 0.8776], ["O", 0.1759, 0.329, 0.6825], ["O", 0.5395, 0.3712, 0.8282], ["Mg", 0.7822, 0.5527, 0.5551], ["La", 0.6046, 0.6988, 0.7034], ["Mg", 0.2337, 0.2986, 0.498], ["O", 0.5477, 0.5199, 0.9044], ["Mg", 0.1007, 0.6821, 0.7078], ["O", 0.982, 0.7719, 0.956], ["Mg", 0.7779, 0.7661, 0.629], ["Mg", 0.8631, 0.8729, 0.9187], ["Mg", 0.3059, 0.3744, 0.8012], ["O", 0.2199, 0.2246, 0.9065], ["N", 0.2618, 0.4909, 0.5135], ["Mg", 0.7782, 0.7533, 0.849], ["Mg", 0.1797, 0.1456, 0.7727], ["La", 0.4757, 0.3986, 0.53], ["O", 0.1155, 0.0158, 0.8122], ["O", 0.1511, 0.1091, 0.4104], ["Mg", 0.4827, 0.0875, 0.5441], ["N", 0.4142, 0.216, 0.501], ["O", 0.1589, 0.6648, 0.5876], ["Mg", 0.839, 0.5395, 0.6986], ["O", 0.481, 0.9539, 0.6691]]}, "definitions": "The barrier for holes is the channel's valence edge less the insulator's, and that for electrons is the insulator's conduction edge less the channel's. By our own rule, the glass's valence edge passes over one filled level for every 20 anions, which in oxides usually puts it 0.2 to 0.7 eV under the highest, and with nitrogen can put it further. Its conduction edge passes over up to as many empty levels that are spread over fewer than ten atoms.", "run_times": ["r²SCAN and HSE06 on the channel's crystal in our DFT code (8 atoms): 26 s on 16 vCPUs (Intel Xeon).", "melt, quench and vibrations of the glass with PET-MAD, 6 runs (132 atoms): 1,288 to 1,425 s each on 4 vCPUs (Intel Xeon).", "r²SCAN relaxation of the glass in our DFT code, 6 runs (132 atoms): 103 to 543 s each on 16 vCPUs (AMD EPYC).", "levels of the glass in our DFT code, once with HSE06 and twice with dielectric-dependent PBE0, 6 runs (132 atoms): 415 to 891 s each on 16 vCPUs (AMD EPYC, Intel Xeon).", "melt and quench of the insulator on the channel with PET-MAD, 10 runs (253 atoms): 790 to 1,354 s each on 16 vCPUs (AMD EPYC, Intel Xeon).", "r²SCAN relaxation of the stack in our DFT code, 10 runs (253 atoms): 148 to 351 s each on 16 vCPUs (AMD EPYC)."]}